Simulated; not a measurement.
{"material": "amorphous SiO₂/largely crystalline HfO₂ with an oxide layer of 75% Ce and 25% Sc", "family": "dipole layers between amorphous silica and largely crystalline hafnia", "design": {"dopant": "Ce", "codopant": "Sc", "share": 25}, "added_cations_1e14_per_cm2": {"Ce": 5.44, "Sc": 1.81}, "method": "Learned potentials made this structure. NEP89 quenched the two films, and PET-MAD relaxed them, and then, with every mass set to 25 u, melted the middle of the stack at 5000 K, held it at 3200 K for 4.5 ps, cooled it to 1400 K in 9 ps and then to 100 K, and relaxed it. r²SCAN at 500 eV (PAW, Γ point, dipole correction) then relaxed it for up to 12 steps, towards 0.12 eV/Å. Atoms tagged 0 stayed where the potentials put them, and those tagged 2 moved as one body. The undoped stacks' and crystalline oxides' values were calculated beforehand in the DFT code, with the same PAW files. A threshold shift is the vacuum step of a blank, which is the same stack with a layer of HfO₂, less this stack's.", "check_against_measurements": "This method missed its check: for six elements, differences between mean shifts were 0.32 V off, where 0.25 was allowed and predicting no change gives 0.44. That supports a large change's direction, and not its size. The other quantities are unchecked. No measured shift was compared for Ce. Measured with Sc alone, in other stacks: −0.05 V for a whole film of its oxide, with fixed charge taken out (Adachi et al., ECS Transactions 11(4), 157, 2007).", "limits": "There is no silicon channel, gate metal or fixed charge, and the layer was put at the interface by hand. The potentials have no explicit long-range electrostatics. PET-MAD's energies favour large dipoles more than r²SCAN's do, so it probably exaggerates differences between layers. The slab's free faces can set its gap. The melt's height is fixed by an assumed volume for each oxide, which the added thickness mostly repeats.", "note": "This is one small glass. Its step scatters from glass to glass by 0.6 to 1.2 V, depending on the layer, so only the mean of many is a prediction. A state's shares are as the DFT code divides it among the atoms, and another division would give other shares.", "zero_of_the_shifts": "The blank only adds HfO₂ to HfO₂, which should shift nothing, yet its vacuum step lies 0.26 ± 0.05 V from that of the stack with no layer, for an unknown cause. So the zero of these shifts is unsure by about that much, and those from the blank were mostly more negative than the measured ones.", "threshold_shift_of_all_cells_V": {"mean": -0.376, "standard_error": 0.057, "cells": 125, "mean_from_the_stack_with_no_layer": -0.111}, "r2SCAN": {"vacuum_step_hafnia_less_silica_eV": -0.945, "slab_gap_eV": 1.588, "highest_filled_state_shares": {"O": 0.95, "Si": 0.0, "Hf": 0.04, "Sc": 0.0, "Ce": 0.01}, "lowest_empty_state_shares": {"O": 0.04, "Si": 0.0, "Hf": 0.0, "Sc": 0.0, "Ce": 0.95}, "threshold_shift_V": 0.211, "largest_force_left_eV_per_angstrom": 0.102, "dopants": {"Ce": {"effective_coordination_number": 4.97, "oxygen_bond_angstrom": 2.221, "share_of_its_oxygens_on_Si": 0.52, "share_of_its_oxygens_on_Hf": 0.48}, "Sc": {"effective_coordination_number": 4.66, "oxygen_bond_angstrom": 2.064, "share_of_its_oxygens_on_Si": 0.3, "share_of_its_oxygens_on_Hf": 0.6}}, "Si_O_Si_bridges": 38, "oxygens_on_one_Si": 20, "O_O_bonds": 0}, "structure_from_the_learned_potentials": {"cell_angstrom": [10.5, 10.5, 29.0], "elements": "O O Si O O O O O O O Si O O O Si Si O O Si Si O O Si Si O O Si O Si Si O Si Si Si Si Si O Si Si O Si O Si O O O O O Si O O O O O O Si O O O O O O O Si O O Si O O O O O O Hf Hf Hf O O O Hf O O O O O Hf O O O Hf Hf Hf O O O Hf O O O O O Hf O O O O O O O Hf O O O O Hf O Hf O O Hf Hf O O O Hf O O O O O Hf O Hf Hf Hf Hf O Hf O O O Hf O Hf O Sc O O Ce Ce O Ce O O O O Sc O Ce O O O O Ce Ce O O", "tags": "10100010110100101111011010000011100011111111101011110000100000100001011122112221211122111112122221211212212122121111121221112222222111121112222111111111111111111111111", "positions_angstrom": [[5.586, 6.685, 12.665], [10.096, 2.97, 5.943], [10.275, 9.569, 10.686], [10.276, 7.886, 8.067], [8.275, 9.634, 7.423], [0.673, 5.413, 7.185], [8.888, 5.311, 13.055], [6.567, 9.819, 5.278], [1.207, 6.317, 9.622], [9.683, 0.266, 11.603], [7.968, 6.648, 6.292], [1.841, 9.85, 13.525], [10.433, 0.871, 7.488], [6.603, 4.826, 8.284], [6.158, 9.209, 16.944], [10.237, 1.318, 5.933], [6.129, 8.161, 15.754], [2.119, 2.293, 18.221], [6.403, 0.188, 13.351], [1.626, 4.953, 10.433], [8.426, 7.992, 5.437], [3.351, 2.114, 11.113], [3.994, 2.808, 15.47], [3.906, 7.888, 7.842], [9.056, 7.778, 13.548], [9.047, 0.356, 5.309], [1.273, 0.52, 8.319], [5.052, 3.951, 6.463], [8.095, 9.594, 5.81], [8.754, 8.41, 8.375], [6.556, 6.846, 10.199], [1.59, 8.382, 12.91], [3.14, 2.61, 9.602], [2.573, 0.771, 5.779], [4.541, 2.48, 6.914], [5.128, 10.182, 5.944], [0.522, 8.492, 11.639], [8.615, 1.502, 11.773], [6.537, 1.407, 16.106], [9.288, 7.002, 16.162], [6.693, 5.246, 9.872], [1.18, 7.227, 13.985], [8.361, 3.879, 13.709], [2.65, 4.163, 9.447], [0.249, 4.122, 10.713], [2.347, 10.496, 7.215], [4.79, 0.307, 13.495], [4.578, 6.407, 7.694], [9.358, 3.742, 9.944], [8.744, 2.31, 10.368], [8.228, 4.865, 10.303], [5.477, 4.666, 10.81], [7.896, 7.128, 7.861], [5.435, 1.147, 6.625], [3.135, 2.264, 6.118], [9.962, 4.317, 6.906], [7.14, 0.801, 14.705], [4.354, 2.448, 8.52], [2.32, 7.533, 7.604], [6.473, 6.124, 5.935], [8.878, 5.3, 6.182], [1.109, 0.936, 5.098], [4.059, 8.333, 9.376], [0.96, 6.769, 8.079], [9.624, 3.639, 8.352], [4.681, 8.892, 6.829], [5.628, 5.337, 7.086], [1.844, 1.825, 9.011], [3.78, 10.468, 5.02], [8.912, 8.829, 9.977], [1.007, 2.18, 13.821], [0.807, 10.029, 9.526], [5.857, 5.693, 21.97], [7.112, 2.191, 23.551], [8.768, 4.007, 18.64], [6.024, 2.069, 19.886], [8.58, 5.695, 22.156], [5.858, 2.192, 21.969], [5.82, 0.442, 23.926], [10.017, 6.123, 14.595], [5.818, 7.448, 23.926], [4.749, 7.492, 20.323], [10.133, 5.456, 18.314], [9.966, 0.518, 20.164], [0.565, 3.944, 23.918], [9.696, 7.444, 22.444], [9.914, 3.958, 20.342], [2.055, 7.42, 19.999], [7.632, 9.357, 17.626], [3.505, 7.477, 18.519], [9.019, 0.455, 18.198], [7.114, 9.19, 23.551], [3.378, 7.588, 16.379], [3.332, 2.194, 22.165], [5.86, 9.188, 21.968], [9.695, 3.943, 22.443], [0.566, 0.443, 23.918], [10.052, 7.397, 20.267], [8.582, 9.192, 22.157], [2.588, 5.419, 11.638], [7.284, 7.512, 19.891], [4.444, 7.446, 22.456], [7.578, 1.805, 17.286], [8.262, 7.442, 23.974], [3.007, 3.944, 23.978], [10.179, 9.244, 18.308], [5.819, 3.946, 23.926], [2.548, 9.307, 18.441], [8.259, 3.944, 23.97], [1.857, 9.192, 23.551], [2.002, 4.015, 20.082], [0.565, 7.443, 23.918], [3.513, 4.005, 16.49], [9.107, 3.963, 15.156], [6.143, 5.705, 19.806], [4.745, 5.688, 18.421], [0.836, 2.238, 19.851], [0.608, 5.688, 21.962], [5.214, 8.77, 18.207], [1.858, 5.691, 23.55], [7.114, 5.694, 23.551], [1.985, 0.566, 20.149], [4.748, 0.35, 20.29], [9.936, 2.38, 18.303], [9.695, 0.444, 22.445], [3.33, 9.196, 22.165], [3.006, 0.444, 23.98], [3.33, 5.695, 22.164], [0.605, 2.191, 21.964], [8.261, 0.442, 23.973], [4.446, 0.444, 22.457], [4.695, 2.261, 18.442], [0.899, 5.752, 19.855], [0.987, 9.245, 19.839], [6.216, 9.184, 19.956], [4.446, 3.946, 22.454], [7.228, 3.714, 19.884], [2.679, 5.774, 15.894], [3.899, 3.227, 13.892], [0.607, 9.189, 21.963], [8.578, 2.193, 22.157], [1.859, 2.193, 23.55], [3.004, 7.444, 23.979], [3.485, 3.958, 18.66], [8.954, 2.566, 12.931], [5.077, 4.606, 12.982], [4.736, 3.966, 20.35], [10.076, 0.746, 16.411], [4.604, 8.002, 14.268], [2.768, 1.287, 13.133], [5.55, 2.627, 15.818], [8.886, 7.363, 18.136], [6.57, 9.08, 13.125], [7.285, 0.458, 19.667], [4.059, 5.877, 14.443], [0.984, 4.941, 15.4], [3.328, 0.645, 18.647], [5.563, 0.18, 16.633], [4.179, 6.79, 10.833], [2.284, 5.742, 18.061], [2.935, 1.592, 15.573], [3.138, 8.012, 12.392], [7.139, 0.9, 12.066], [0.531, 2.403, 15.817], [7.782, 7.389, 12.19], [7.515, 5.569, 18.228], [6.758, 3.941, 13.597]]}, "structure_after_r2SCAN": {"cell_angstrom": [10.5, 10.5, 29.0], "elements": "O O Si O O O O O O O Si O O O Si Si O O Si Si O O Si Si O O Si O Si Si O Si Si Si Si Si O Si Si O Si O Si O O O O O Si O O O O O O Si O O O O O O O Si O O Si O O O O O O Hf Hf Hf O O O Hf O O O O O Hf O O O Hf Hf Hf O O O Hf O O O O O Hf O O O O O O O Hf O O O O Hf O Hf O O Hf Hf O O O Hf O O O O O Hf O Hf Hf Hf Hf O Hf O O O Hf O Hf O Sc O O Ce Ce O Ce O O O O Sc O Ce O O O O Ce Ce O O", "tags": "10100010110100101111011010000011100011111111101011110000100000100001011122112221211122111112122221211212212122121111121221112222222111121112222111111111111111111111111", "positions_angstrom": [[5.619, 6.765, 12.574], [10.096, 2.97, 5.943], [10.3, 9.56, 10.692], [10.276, 7.886, 8.067], [8.275, 9.634, 7.423], [0.673, 5.413, 7.185], [8.872, 5.31, 12.965], [6.567, 9.819, 5.278], [1.204, 6.328, 9.622], [9.713, 0.254, 11.616], [7.968, 6.648, 6.292], [1.938, 9.793, 13.596], [10.433, 0.871, 7.488], [6.603, 4.826, 8.284], [6.202, 9.36, 16.767], [10.237, 1.318, 5.933], [6.221, 8.297, 15.595], [2.12, 2.497, 17.972], [6.478, 0.191, 13.242], [1.65, 4.969, 10.421], [8.426, 7.992, 5.437], [3.375, 2.118, 11.075], [4.009, 2.917, 15.353], [3.906, 7.888, 7.842], [9.224, 7.765, 13.35], [9.047, 0.356, 5.309], [1.273, 0.52, 8.319], [5.052, 3.951, 6.463], [8.095, 9.594, 5.81], [8.754, 8.41, 8.375], [6.57, 6.853, 10.136], [1.655, 8.377, 12.904], [3.133, 2.615, 9.579], [2.573, 0.771, 5.779], [4.541, 2.48, 6.914], [5.128, 10.182, 5.944], [0.615, 8.517, 11.625], [8.66, 1.51, 11.748], [6.552, 1.542, 15.939], [9.294, 7.075, 15.956], [6.712, 5.244, 9.854], [1.32, 7.169, 13.972], [8.337, 3.9, 13.651], [2.644, 4.167, 9.419], [0.27, 4.148, 10.717], [2.347, 10.496, 7.215], [4.861, 0.206, 13.414], [4.578, 6.407, 7.694], [9.39, 3.752, 9.942], [8.822, 2.302, 10.349], [8.239, 4.86, 10.295], [5.488, 4.687, 10.785], [7.896, 7.128, 7.861], [5.435, 1.147, 6.625], [3.135, 2.264, 6.118], [9.962, 4.317, 6.906], [7.178, 0.89, 14.569], [4.354, 2.448, 8.52], [2.32, 7.533, 7.604], [6.473, 6.124, 5.935], [8.878, 5.3, 6.182], [1.109, 0.936, 5.098], [4.056, 8.37, 9.362], [0.96, 6.769, 8.079], [9.624, 3.639, 8.352], [4.681, 8.892, 6.829], [5.628, 5.337, 7.086], [1.831, 1.833, 9.004], [3.78, 10.468, 5.02], [8.935, 8.815, 9.985], [1.098, 2.19, 13.707], [0.814, 10.022, 9.52], [5.918, 5.88, 21.729], [7.173, 2.378, 23.31], [8.799, 4.19, 18.385], [6.06, 2.257, 19.648], [8.641, 5.882, 21.915], [5.919, 2.379, 21.728], [5.881, 0.63, 23.685], [10.027, 6.115, 14.483], [5.879, 7.635, 23.684], [4.783, 7.662, 20.087], [10.163, 5.635, 18.082], [10.022, 0.711, 19.944], [0.626, 4.131, 23.677], [9.757, 7.631, 22.203], [9.956, 4.143, 20.092], [2.101, 7.599, 19.772], [7.652, 9.543, 17.473], [3.541, 7.649, 18.304], [9.049, 0.626, 18.013], [7.175, 9.377, 23.31], [3.448, 7.754, 16.116], [3.393, 2.381, 21.924], [5.921, 9.376, 21.727], [9.755, 4.131, 22.202], [0.627, 0.63, 23.677], [10.096, 7.574, 20.028], [8.643, 9.38, 21.916], [2.635, 5.437, 11.607], [7.319, 7.698, 19.675], [4.505, 7.633, 22.215], [7.576, 1.953, 17.117], [8.322, 7.629, 23.733], [3.067, 4.131, 23.737], [10.209, 9.42, 18.106], [5.879, 4.133, 23.685], [2.587, 9.477, 18.182], [8.32, 4.131, 23.729], [1.918, 9.38, 23.31], [2.052, 4.208, 19.849], [0.625, 7.63, 23.677], [3.501, 4.168, 16.27], [9.056, 4.045, 15.109], [6.176, 5.886, 19.572], [4.776, 5.866, 18.182], [0.873, 2.43, 19.617], [0.669, 5.875, 21.721], [5.248, 8.906, 17.997], [1.919, 5.878, 23.309], [7.174, 5.881, 23.31], [2.036, 0.759, 19.873], [4.791, 0.53, 20.028], [9.964, 2.55, 18.065], [9.756, 0.632, 22.204], [3.391, 9.383, 21.924], [3.066, 0.631, 23.739], [3.391, 5.882, 21.923], [0.666, 2.379, 21.722], [8.322, 0.629, 23.732], [4.507, 0.632, 22.216], [4.71, 2.454, 18.206], [0.931, 5.93, 19.62], [1.048, 9.429, 19.605], [6.263, 9.382, 19.732], [4.507, 4.133, 22.213], [7.275, 3.884, 19.642], [2.633, 5.946, 15.65], [3.892, 3.253, 13.761], [0.668, 9.376, 21.722], [8.639, 2.38, 21.916], [1.92, 2.38, 23.309], [3.065, 7.631, 23.738], [3.518, 4.152, 18.432], [8.965, 2.573, 12.92], [5.06, 4.656, 12.914], [4.787, 4.153, 20.104], [10.043, 0.868, 16.204], [4.639, 8.136, 14.17], [2.832, 1.262, 13.085], [5.581, 2.77, 15.647], [8.906, 7.549, 17.953], [6.734, 9.102, 13.02], [7.333, 0.65, 19.486], [4.081, 5.954, 14.291], [0.984, 4.915, 15.277], [3.361, 0.834, 18.36], [5.57, 0.318, 16.456], [4.232, 6.827, 10.796], [2.306, 5.947, 17.805], [3.026, 1.649, 15.533], [3.176, 8.05, 12.297], [7.16, 0.937, 11.957], [0.586, 2.505, 15.713], [7.812, 7.356, 12.127], [7.544, 5.756, 18.016], [6.747, 3.968, 13.49]]}, "run_times": ["melt and quench of 2 cells with the learned potential PET-MAD, 64 runs (167 atoms): 2,553 to 7,236 s each on 4 vCPUs (AMD EPYC, Intel Xeon).", "r²SCAN relaxation, 128 runs (167 atoms): 514 to 8,829 s each on 16 vCPUs (AMD EPYC, Intel Xeon).", "HSE06 single point, 4 runs (167 atoms): 463 to 1,348 s each on 16 vCPUs (AMD EPYC, Intel Xeon)."]}